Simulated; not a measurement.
{"formula": "Cu2ZnSiTe2S2", "space_group": "Fmm2", "property": "lattice thermal conductivity", "of": {"temperature_K": 600}, "method": {"name": "the phonons' Boltzmann equation with three-phonon, four-phonon and isotope scattering, and wave-like tunnelling between branches, on forces from r²SCAN", "program": "The DFT code, phono3py 4.13 and FourPhonon 1.3, with our own scripts for the force constants", "known_error": "In our test of r²SCAN near 300 K on 7 crystals with such strongly damped phonons, it was typically a factor of 1.4 from the measured value, and mostly too low."}, "notes": ["Te and S are ordered here on sites with like surroundings, over which a real sample may mix them at random. The conductivity is the ordered model's. Scattering by disorder is left out, so the disordered alloy's may be several times lower, above all where it mixes unlike masses.", "The conductivity is a mean over directions, for the perfect lattice as it is at 0 K, whether or not that survives to this temperature.", "The force constants were fitted to the forces in 178 randomly displaced supercells, with Born charges found by perturbation theory with r²SCAN.", "The strongest bonds set the cubic forces' share, which says little of a loosely held atom.", "The carriers' medians are weighted by the heat that each mode carries, and that of the free path needn't be the product of the other two. These medians follow whichever modes still carry the heat, so more scattering can raise them.", "Branches are counted from the lowest at each wavevector.", "The phonons' mesh has 1,260 wavevectors, and a listed mode's share of the heat is that of all its equivalent wavevectors together. The modes nearest Γ also stand for the longer waves that the mesh misses, so their shares, and those of the lowest frequencies, depend on the mesh. The four-phonon rates are sampled at random, so the lifetime and share of a mode that is scattered mostly that way can be far off.", "Tunnelling between branches is in the conductivity, and is left out of the shares of the heat and of the medians.", "Wavevectors q are in the reciprocal axes of the conventional cell.", "The values leave out spin–orbit coupling.", "The remaining notes are on the crystal's structure and ground state.", "r²SCAN puts Cu's and Ag's filled d levels too high, so such a compound's gap is typically 0.6 to 1.1 eV too narrow, and can close."], "caution": "Some of these results are doubtful; see the notes after them.", "structure": {"cell": {"a": 7.853, "b": 8.047, "c": 11.154}, "sites": [["Cu", "8b", 0.25, 0.25, 0], ["Zn", "4a", 0, 0, 0.2111], ["Si", "4a", 0, 0, 0.7118], ["Te", "8c", 0, 0.2424, 0.852], ["S", "8d", 0.2293, 0, 0.5991]], "relaxed_in": "r²SCAN", "starting_structure": "a calculated one from the Open Quantum Materials Database"}, "values": {"conductivity_W_per_m_K": 2.2, "conductivity_by_axis_W_per_m_K": {"a": 2.2, "b": 2.4, "c": 1.9}, "isotopically_pure_conductivity_W_per_m_K": 2.2, "conductivity_in_100_nm_grains_W_per_m_K": 1.4, "conductivity_by_axis_within_one_100_nm_grain_W_per_m_K": {"a": 1.6, "b": 1.5, "c": 1.1}, "frequency_below_which_heat_is_carried_in_100_nm_grains_cm-1": {"50%": 43, "90%": 72}, "percent_of_heat_by_the_lowest_three_branches_in_100_nm_grains": 88, "lattice_thermal_diffusivity_mm2_per_s": 1.2, "isochoric_heat_capacity_MJ_per_m3_K": 1.84, "heat_carriers": {"median_free_path_nm": 38, "median_speed_km_per_s": 2.2, "median_lifetime_ps": 15, "percent_of_heat_capacity_that_carries_half_the_heat": 0.53}, "frequency_below_which_heat_is_carried_cm-1": {"50%": 36, "90%": 58}, "percent_of_heat_by_frequency_cm-1": {"0 to 10": 3, "10 to 20": 18, "20 to 30": 16, "30 to 40": 19, "40 to 50": 25, "50 to 60": 11, "60 to 70": 2, "70 to 80": 1, "80 to 90": 1, "over 90": 4}, "percent_of_heat_by_branch": {"1": 36, "2": 35, "3": 21, "4": 1, "5": 1, "6": 2, "7 to 24": 4}, "modes_that_carry_the_most_heat": [{"branch": 3, "at": "q = (0, 1/7, 0)", "equivalent_wavevectors": 2, "frequency_cm-1": 29, "speed_km_per_s": 4.8, "lifetime_ps": 40, "percent_of_heat": 3.4}, {"branch": 1, "at": "q = (0, 0, 1/5)", "equivalent_wavevectors": 2, "frequency_cm-1": 16, "speed_km_per_s": 2.6, "lifetime_ps": 120, "percent_of_heat": 3.1}, {"branch": 1, "at": "q = (1/9, 0, 0)", "equivalent_wavevectors": 2, "frequency_cm-1": 9, "speed_km_per_s": 1.8, "lifetime_ps": 310, "percent_of_heat": 2.8}, {"branch": 2, "at": "q = (1/9, 0, 1/5)", "equivalent_wavevectors": 4, "frequency_cm-1": 18, "speed_km_per_s": 2.4, "lifetime_ps": 85, "percent_of_heat": 2.8}, {"branch": 3, "at": "q = (0, 0, 1/5)", "equivalent_wavevectors": 2, "frequency_cm-1": 26, "speed_km_per_s": 4.2, "lifetime_ps": 41, "percent_of_heat": 2.7}, {"branch": 3, "at": "q = (0, 1/7, 1/5)", "equivalent_wavevectors": 4, "frequency_cm-1": 40, "speed_km_per_s": 4.5, "lifetime_ps": 20, "percent_of_heat": 2.6}, {"branch": 3, "at": "q = (1/9, 1/7, 0)", "equivalent_wavevectors": 4, "frequency_cm-1": 33, "speed_km_per_s": 4.3, "lifetime_ps": 23, "percent_of_heat": 2.5}, {"branch": 2, "at": "q = (0, 1/7, 0)", "equivalent_wavevectors": 2, "frequency_cm-1": 17, "speed_km_per_s": 2.8, "lifetime_ps": 82, "percent_of_heat": 2.3}], "heat_capacity_weighted_anharmonic_linewidth_percent_of_frequency": 6.9, "that_linewidth_without_four_phonon_scattering_percent": 4.4, "cubic_forces_at_classical_thermal_displacements_percent_of_harmonic": 29, "four_phonon_percent_of_heat_carrying_phonons_scattering": 26, "tunnelling_percent_of_conductivity": 6}, "ground_state": {"method": "r²SCAN", "program": "dft", "energy_above_hull_meV_per_atom": 81, "magnetic_order": "none"}, "notes_on_the_results": {"notes": ["The conductivity would be 38% higher without four-phonon scattering, and unchanged in the relaxation-time approximation.", "Our own correction for the longest sound waves, which phono3py's mesh samples poorly, gives 14% of the conductivity.", "The grains' walls are taken to scatter every phonon. The conductivity in grains includes 0.14 W/(m K) of tunnelling, which was calculated again with the walls' scattering added to the modes' widths. The values by axis within one grain include tunnelling.", "Tunnelling isn't calculated again for the mean values without four-phonon scattering and with one isotope of each element, but is held at 0.14 W/(m K).", "By the fitted force constants, the lowest optical mode at Γ is 60 cm⁻¹, moving the atoms mostly along a, with 58% of its kinetic energy on Zn, 14% on Cu, 12% on Te and 11% on S; and the lowest mode of the waves that double the cell, at the zone-boundary point q = (1, 0, 0), is 37 cm⁻¹, moving the atoms mostly along a, with 60% of its kinetic energy on Te and 40% on Cu. Under 40 cm⁻¹ the fit can be off by tens of cm⁻¹, and can hide a weak instability. A mode can be low because its atoms are heavy, so these shares needn't show which atom is held most loosely.", "At 600 K its phonons are strongly damped. Heat then also shifts their frequencies, which is left out, and can change the value by a third or more.", "A separate calculation of its harmonic spectrum, by frozen waves, found no imaginary mode at its own wavevectors."]}, "run_times": {"this_property": ["Drawing of randomly displaced supercells: 2 s on 4 vCPUs (AMD EPYC).", "r²SCAN single point, 70 runs: from 7 s (40 atoms, 9 k-points) to 17 s (40 atoms, 12 k-points) on 16 vCPUs (AMD EPYC), summing to 13 min.", "r²SCAN single point, 112 runs: from 13 s (24 atoms, 12 k-points) to 32 s (32 atoms, 12 k-points) on 4 vCPUs (AMD EPYC), summing to 39 min.", "r²SCAN DFPT permittivity and Born charges with their ground state (8 atoms, 245 k-points, further k-points of its own for the field's response): 72 s on 16 vCPUs (AMD EPYC).", "phono3py and FourPhonon, phonon Boltzmann transport with three-phonon scattering and randomly sampled four-phonon processes, after a fit of force constants to given forces (8 atoms, 1,260 three-phonon q-points): 3.6 min on 16 vCPUs (AMD EPYC).", "Together these used 7.5 vCPU-hours."]}}